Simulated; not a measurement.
{"formula": "K3Ti2Br9", "space_group": "P2_1", "property": "band gap and magnetic moments under pressure", "method": {"name": "r²SCAN+U+rVV10 (U = 1.4 eV on Ti), from cells of slightly less and more volume with the shape and atoms relaxed, at 0 K", "program": "dft", "known_error": "In our tests of r²SCAN on nine mostly stiff crystals without moments, the gap's dE/d ln V was on average 1.0 eV from the measured one and its dE/dP 7 meV per GPa, though a soft crystal's error per GPa can be many times that, and those tests say nothing of a magnet's slopes."}, "notes": ["The remaining notes are on the crystal's structure and ground state.", "In our tests on five chlorides and bromides, the gap in r²SCAN with a U was up to 1.5 eV too narrow.", "r²SCAN+U+rVV10 can choose the wrong magnetic order, or give one to a crystal that really has none.", "A U can give moments to a compound with one d electron that really has none, as it does the metal SrVO₃, and VO₂, whose ions really pair.", "With a U, an order of the d orbitals can distort a crystal far more than it really does."], "caution": "Some of these results are doubtful; see the notes after them.", "values": {"gap_slope_with_pressure_meV_per_GPa": -57.9, "gap_slope_with_log_volume_eV": 0.88, "least_direct_gap_slope_with_log_volume_eV": 0.88, "log_moment_slope_with_log_volume": 0.12, "hydrostatic_bulk_modulus_GPa": 15.1}, "structure": {"cell": {"a": 7.334, "b": 18.36, "c": 7.378, "beta": 119.69}, "sites": [["K", "2a", 0.0079, 0, 0.0069], ["K", "2a", 0.3249, 0.6886, 0.7046], ["K", "2a", 0.3406, 0.3124, 0.628], ["Ti", "2a", 0.3404, 0.9092, 0.6916], ["Ti", "2a", 0.3459, 0.0923, 0.6537], ["Br", "2a", 0.0192, 0.0033, 0.5577], ["Br", "2a", 0.1185, 0.8333, 0.3768], ["Br", "2a", 0.1311, 0.1601, 0.3114], ["Br", "2a", 0.2258, 0.8419, 0.9197], ["Br", "2a", 0.2276, 0.1713, 0.8505], ["Br", "2a", 0.3222, 0.6596, 0.2524], ["Br", "2a", 0.3278, 0.338, 0.1771], ["Br", "2a", 0.4551, 0.508, 0.0047], ["Br", "2a", 0.4563, 0.9911, 0.4641]], "relaxed_in": "r²SCAN+U+rVV10 (U = 1.4 eV on Ti)", "starting_structure": "a calculated one from the Materials Cloud three-dimensional crystals database, as copied in the data set Massive Atomic Diversity"}, "ground_state": {"method": "r²SCAN+U+rVV10", "program": "dft", "energy_above_hull_meV_per_atom": 0, "band_gap_eV": 1.68, "magnetic_order": "antiferromagnetic"}, "notes_on_the_results": {"notes": ["With 2% less and more volume (steps of 0.02 in ln V), and the shape and atoms relaxed, in the same magnetic order, the pressure changes by +0.32 and −0.28 GPa, which is a bulk modulus of 15.1 GPa. Each 1% of volume changes a by 0.28%, b by 0.41% and c by 0.30%, and the angles too.", "The r²SCAN+U+rVV10 gap changes by −18 meV when squeezed and by +17 meV when stretched, so dE/d ln V is 0.88 eV and dE/dP is −57.9 meV per GPa.", "The gap stays direct, so the least direct gap has nearly the same slope.", "The integral of the spin density's size, which is 0.17 μB per atom, changes by −0.26% when squeezed and by +0.22% when stretched, so d ln m/d ln V is 0.12.", "In this method a strain lowers the structure's energy, so it is mechanically unstable, and these results are for it with its symmetry kept.", "A slope of under 1 eV in the volume is within the method's error, so even its sign is unsure.", "The remaining notes are on the crystal's structure and ground state.", "The crystal's relaxation began in space group P6_3/m with 28 atoms in the primitive cell, and didn't keep that symmetry."]}, "run_times": {"this_property": ["r²SCAN+U+rVV10 relaxation in a fixed cell, 9 runs (28 atoms, 42 k-points, spin-polarised): from 2.2 min (1 step) to 8.4 min (4 steps) on 16 vCPUs (AMD EPYC), summing to 48 min.", "r²SCAN+U+rVV10 single point with band energies, 3 runs (28 atoms, 42 k-points, bands at 41 k-points, spin-polarised): 1.8 to 2.0 min each on 16 vCPUs (AMD EPYC), summing to 5.8 min.", "Together these used 14 vCPU-hours."]}}